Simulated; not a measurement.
{"formula": "Cd2PdNpO6", "space_group": "C2/m", "property": "orbital make-up of the electronic states", "method": {"name": "r²SCAN+U (U = 1 eV on Np), with Löwdin's projections of the states", "program": "dft", "known_error": "We haven't tested it with a U on an f shell, and without a U another choice of orbitals often changes a share by 10 to 60% of itself, and typically moves a centre by 0.1 eV, or by 0.3 for an early metal's d and 0.7 for a metal's p."}, "notes": ["The DFT code projects the states on free atoms' orbitals, made orthogonal by Löwdin's method, and our own script averages over energy, so counts and shares are approximate.", "A shell's centre is the mean energy of the middle 80% of its filled states, over all its element's atoms, and its marks are the means around their 10% and 90% points. Its count includes its share of the bonds, so a formally empty shell has one too.", "What a shell has below the lowest energy that is counted, as in the 2s bands of N, O and F, is left out, so its count can be short.", "In our tests against measurement (in arXiv:1505.05245 and arXiv:2007.11150), r²SCAN put the d states of Zn and Cd 1.6 to 3.2 eV too high.", "Energies are from the valence-band top, and states are counted down to −12 eV, or −17 for Cd 4d. A shell may have gaps between its marks, so its centre is a mean and needn't be a level. Weight in a distant band can pull a mark far out, and the centre too.", "The U lowers the filled states of the shell that it acts on and raises the empty ones, so these figures depend on its size.", "In reality the 5f states of Np are much changed by spin–orbit coupling and by correlation, which are left out, so their figures are only a rough guide.", "The shares of the highest filled and the lowest empty state are means over any states that are degenerate with them. Those within 0.3 eV can differ, since a flatter band nearby can outweigh that state.", "The rest of the states lies in shells that aren't named, such as most elements' outer s, or in no orbital, as between the atoms. Most metals' empty p shells aren't projected on, so their neighbours' counts and shares take in part of that weight.", "The d shell of Np is wide enough to take in part of the neighbours' states, so its weight in the filled states can be too high.", "The remaining notes are on the crystal's structure and ground state.", "The ground state's moments on neptunium are the spins alone, without the orbital moments that spin–orbit coupling brings. The real moments on neptunium, and their order, may be quite different, or they may vanish.", "r²SCAN+U can choose the wrong magnetic order, or give one to a crystal that really has none."], "caution": "The crystal's structure or ground state is in some doubt; see the notes after the results.", "values": {"filled_shells": {"Cd 4d": {"electrons_per_atom": 9.9, "centre_eV": -7.44, "lower_mark_eV": -7.7, "upper_mark_eV": -5.8}, "Pd 4d": {"electrons_per_atom": 8.5, "centre_eV": -1.67, "lower_mark_eV": -5.0, "upper_mark_eV": -0.2}, "Np 6d": {"electrons_per_atom": 1.7, "centre_eV": -4.34, "lower_mark_eV": -6.4, "upper_mark_eV": -2.3}, "Np 5f": {"electrons_per_atom": 3.6, "centre_eV": -2.21, "lower_mark_eV": -4.2, "upper_mark_eV": -0.8}, "O 2p": {"electrons_per_atom": 4.8, "centre_eV": -3.26, "lower_mark_eV": -5.7, "upper_mark_eV": -1.2}}, "shares_within_0.3_eV_of_the_valence_band_top_percent": {"Pd 4d": 54, "O 2p": 37, "Np 5f": 4, "Cd 4d": 1, "the rest": 4}, "shares_within_0.3_eV_of_the_conduction_band_bottom_percent": {"Np 5f": 73, "Pd 4d": 16, "O 2p": 7, "the rest": 4}, "shares_of_the_highest_filled_state_percent": {"Pd 4d": 50, "O 2p": 41, "Np 5f": 4, "Cd 4d": 1, "the rest": 4}, "shares_of_the_lowest_empty_state_percent": {"Np 5f": 73, "Pd 4d": 19, "O 2p": 4, "the rest": 5}}, "structure": {"cell": {"a": 10.901, "b": 5.633, "c": 5.051, "beta": 116.38}, "sites": [["Cd", "4i", 0.2407, 0, 0.6844], ["Pd", "2a", 0, 0, 0], ["Np", "2d", 0, 0.5, 0.5], ["O", "4i", 0.3272, 0, 0.1605], ["O", "8j", 0.0918, 0.2384, 0.3244]], "relaxed_in": "r²SCAN+U (U = 1 eV on Np)", "starting_structure": "a calculated one from the Alexandria database"}, "ground_state": {"method": "r²SCAN+U", "program": "dft", "energy_above_hull_meV_per_atom": 32, "magnetic_order": "antiferromagnetic", "kind_of_order_is_decided_in_this_method": false}, "notes_on_the_results": {"notes": ["The remaining notes are on the crystal's structure and ground state.", "The magnetic order is undecided, since the lowest states are too close to rank with confidence.", "The gap depends on the order: in r²SCAN+U and on the same k-points, another state, with a net moment of 1.0 μB per formula unit, has a gap that is 0.09 eV narrower.", "The electrons with a U may settle in several states, and this is the lowest that a search found in this cell."]}, "run_times": {"this_property": ["r²SCAN+U single point with density of states (20 atoms, 80 k-points, 720-point k-mesh for the density of states, spin-polarised): 5.2 min on 16 vCPUs (Intel Xeon)."]}}